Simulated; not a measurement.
{"formula": "Pt2GeSi2", "space_group": "P2_1/m", "property": "orbital make-up of the electronic states", "method": {"name": "r²SCAN, with Löwdin's projections of the states", "program": "our DFT code", "known_error": "In our tests on 61 crystals, our DFT code and VASP agreed within 0.05 eV on a centre and 1 point on a share nine times in ten, but another choice of orbitals often changes a share by 10 to 60% of itself, and typically moves a centre by 0.1 eV, or by 0.3 for an early metal's d and 0.7 for a metal's p."}, "notes": ["Our DFT code projects the states on free atoms' orbitals, made orthogonal by Löwdin's method, and our own script averages over energy, so counts and shares are approximate.", "A shell's centre is the mean energy of the middle 80% of its filled states, over all its element's atoms, and its marks are the means around their 10% and 90% points. Its count includes its share of the bonds, so a formally empty shell has one too.", "Energies are from the Fermi level, and states are counted down to −12 eV, or −17 for Ge 4s, Ge 4p and Si 3p. A shell may have gaps between its marks, so its centre is a mean and needn't be a level. Weight in a distant band can pull a mark far out, and the centre too.", "Densities of states are of both spins, and are converged to about 5%, except beside narrow peaks and in dips. Those at the Fermi level are averaged over about 0.1 eV, so beside a steep edge they take in its tail.", "The rest of the states lies in shells that aren't named, such as most elements' outer s, or in no orbital, as between the atoms. Most metals' empty p shells aren't projected on, so their neighbours' counts and shares take in part of that weight.", "These states are calculated without spin–orbit coupling, which would split Pt 5d."], "structure": {"cell": {"a": 6.02, "b": 3.613, "c": 7.864, "beta": 92.35}, "sites": [["Pt", "2e", 0.1851, 0.25, 0.4753], ["Pt", "2e", 0.3006, 0.25, 0.8406], ["Ge", "2e", 0.566, 0.25, 0.3635], ["Si", "2e", 0.6876, 0.25, 0.9629], ["Si", "2e", 0.9166, 0.25, 0.7216]], "relaxed_in": "r²SCAN", "starting_structure": "a calculated one from the Alexandria database"}, "values": {"filled_shells": {"Pt 5d": {"electrons_per_atom": 8.9, "centre_eV": -4.45, "lower_mark_eV": -6.9, "upper_mark_eV": -2.5}, "Ge 4s": {"electrons_per_atom": 1.5, "centre_eV": -8.75, "lower_mark_eV": -11.9, "upper_mark_eV": -2.2}, "Ge 4p": {"electrons_per_atom": 2.6, "centre_eV": -4.23, "lower_mark_eV": -8.8, "upper_mark_eV": -0.8}, "Si 3p": {"electrons_per_atom": 2.6, "centre_eV": -4.01, "lower_mark_eV": -8.1, "upper_mark_eV": -0.8}}, "states_at_the_fermi_level_per_eV_per_atom": 0.31, "mean_states_per_eV_per_atom_in_ranges_from_the_fermi_level": {"−1.5 to 0 eV": 0.37, "−0.3 to 0 eV": 0.29, "0 to 0.3 eV": 0.3, "0 to 1.5 eV": 0.29}, "shares_at_the_fermi_level_percent": {"Si 3p": 41, "Pt 5d": 21, "Ge 4p": 21, "Ge 4s": 3, "the rest": 14}, "states_at_the_fermi_level_per_eV_per_atom_of_its_element": {"Pt 5d": 0.17, "Ge 4s": 0.051, "Ge 4p": 0.32, "Si 3p": 0.32}}, "ground_state": {"method": "r²SCAN", "program": "our DFT code", "energy_above_hull_meV_per_atom": 107, "magnetic_order": "none"}, "notes_on_the_results": {"notes": ["Within 1.5 eV of the Fermi level the density of states, per eV and atom and averaged over about 0.1 eV, is highest (0.47) at −1.30 eV. Within 1.5 eV of the Fermi level it is lowest (0.25) at +1.20 eV."]}, "run_times": {"this_property": ["Our DFT code, r²SCAN single point with density of states (10 atoms, 300 k-points, 1,782-point k-mesh for the density of states): 23 s on 16 vCPUs (AMD EPYC)."]}}